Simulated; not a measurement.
{"formula": "Ca2Mg(BO3)2", "space_group": "C2/m", "property": "effective masses", "method": {"name": "r²SCAN without spin–orbit coupling or phonons, as the bare bands' conductivity masses, averaged over each edge's carriers at 300 K", "program": "The DFT code and BoltzTraP2 26.3.1", "known_error": "In our tests against HSE06 with spin–orbit coupling, r²SCAN's mean masses were 8% off for the electrons of 12 semiconductors and 13% off for the holes of nine, which were mostly too light."}, "notes": ["A carrier's mass is the harmonic mean over directions.", "The distance to the next band is the least at one k-point, among the states within 0.1 eV of the edge.", "Coordinates of k are in the reciprocal axes of the conventional cell.", "The remaining notes are on the crystal's structure and ground state.", "The gap in r²SCAN is typically 20 to 30% too narrow, by our tests."], "structure": {"cell": {"a": 8.684, "b": 5.056, "c": 5.887, "beta": 118.44}, "sites": [["Ca", "4i", 0.2046, 0, 0.6808], ["Mg", "2a", 0, 0, 0], ["B", "4i", 0.4467, 0, 0.24], ["O", "4i", 0.2696, 0, 0.1384], ["O", "8j", 0.0401, 0.2663, 0.2872]], "relaxed_in": "r²SCAN", "starting_structure": "a calculated one, made by putting other elements into a structure from the Materials Project or the Crystallography Open Database and relaxing it with the learned potential PET-OMat"}, "values": {"electron_mass_mₑ": 0.98, "electron_masses_by_direction_mₑ": {"at 9° from the normal to the ab plane": 0.79, "along b": 1.1, "at 9° from a": 1.2}, "electron_density_of_states_mass_mₑ": 0.96, "effective_density_of_conduction_states_at_300_K_per_cm3": 2.4e+19, "conduction_bottom_at": "Γ", "distance_to_the_next_conduction_band_eV": 0.82, "hole_mass_mₑ": 1.7, "hole_masses_by_direction_mₑ": {"along b": 1.1, "at 4° from a": 1.3, "at 4° from the normal to the ab plane": 24}, "hole_density_of_states_mass_mₑ": 3.7, "effective_density_of_valence_states_at_300_K_per_cm3": 1.8e+20, "valence_top_at": "near k = (0.07, 0, −0.35)", "distance_to_the_next_valence_band_eV": 0.09}, "ground_state": {"method": "r²SCAN", "program": "dft", "energy_above_hull_meV_per_atom": 7, "magnetic_order": "none"}, "run_times": {"this_property": ["r²SCAN single point with band energies, 2 runs (11 atoms, 84 k-points): 5 s (bands at 1 k-point) and 13 s (bands at 129 k-points) on 4 vCPUs (AMD EPYC).", "r²SCAN single point with band energies, 4 runs (11 atoms, 84 k-points): from 8 s (bands at 248 k-points) to 15 s (bands at 320 k-points) on 16 vCPUs (AMD EPYC), summing to 40 s.", "BoltzTraP2, band interpolation and Boltzmann transport (11 atoms, 3 bands, 598 irreducible k-points): 10 s on 4 vCPUs (AMD EPYC).", "Together these used 13 vCPU-minutes."]}}